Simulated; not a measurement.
{"formula": "BaMg2ZnSe4", "space_group": "Cmcm", "property": "orbital make-up of the electronic states", "method": {"name": "r²SCAN+rVV10, with Löwdin's projections of the states", "program": "our DFT code", "known_error": "In our tests on 61 crystals, our DFT code and VASP agreed within 0.05 eV on a centre and 1 point on a share nine times in ten, but another choice of orbitals often changes a share by 10 to 60% of itself, and typically moves a centre by 0.1 eV, or by 0.3 for an early metal's d and 0.7 for a metal's p."}, "notes": ["Our DFT code projects the states on free atoms' orbitals, made orthogonal by Löwdin's method, and our own script averages over energy, so counts and shares are approximate.", "A shell's centre is the mean energy of the middle 80% of its filled states, over all its element's atoms, and its marks are the means around their 10% and 90% points. Its count includes its share of the bonds, so a formally empty shell has one too.", "In our tests against measurement (in arXiv:1505.05245 and arXiv:2007.11150), r²SCAN put the d states of Zn and Cd 1.6 to 3.2 eV too high.", "Energies are from the valence-band top, and states are counted down to −17 eV. A shell may have gaps between its marks, so its centre is a mean and needn't be a level. Weight in a distant band can pull a mark far out, and the centre too.", "The shares of the highest filled and the lowest empty state are means over any states that are degenerate with them. Those within 0.3 eV can differ, since a flatter band nearby can outweigh that state.", "The rest of the states lies in shells that aren't named, such as most elements' outer s, or in no orbital, as between the atoms. Most metals' empty p shells aren't projected on, so their neighbours' counts and shares take in part of that weight.", "The empty d shell of Ba is projected on for the shares, and not for the counts.", "The d shell of Ba is wide enough to take in part of the neighbours' states, so its weight in the filled states can be too high.", "These states are calculated without spin–orbit coupling, which would split Ba 5p and Se 4p.", "The remaining notes are on the crystal's structure and ground state.", "The gap in r²SCAN+rVV10 is typically 20 to 30% too narrow, by our tests."], "structure": {"cell": {"a": 4.03, "b": 13.692, "c": 13.946}, "sites": [["Ba", "4c", 0, 0.122, 0.25], ["Mg", "8f", 0, 0.3749, 0.0509], ["Zn", "4c", 0, 0.8417, 0.25], ["Se", "4a", 0, 0, 0], ["Se", "4c", 0, 0.441, 0.25], ["Se", "8f", 0, 0.2565, 0.6074]], "relaxed_in": "r²SCAN+rVV10", "starting_structure": "a calculated one from the Alexandria database"}, "values": {"filled_shells": {"Ba 5p": {"electrons_per_atom": 6.0, "centre_eV": -12.62, "lower_mark_eV": -13.6, "upper_mark_eV": -11.8}, "Zn 3d": {"electrons_per_atom": 10.0, "centre_eV": -6.84, "lower_mark_eV": -7.0, "upper_mark_eV": -6.5}, "Se 4p": {"electrons_per_atom": 5.4, "centre_eV": -2.06, "lower_mark_eV": -4.3, "upper_mark_eV": -0.6}}, "shares_within_0.3_eV_of_the_valence_band_top_percent": {"Se 4p": 95, "Zn 3d": 1, "Ba 5d": 1, "the rest": 2}, "shares_within_0.3_eV_of_the_conduction_band_bottom_percent": {"Ba 5d": 63, "Se 4p": 6, "the rest": 31}, "shares_of_the_highest_filled_state_percent": {"Se 4p": 97, "Zn 3d": 1, "the rest": 2}, "shares_of_the_lowest_empty_state_percent": {"Ba 5d": 81, "Se 4p": 2, "the rest": 17}}, "ground_state": {"method": "r²SCAN+rVV10", "program": "our DFT code", "energy_above_hull_meV_per_atom": 77, "magnetic_order": "none"}, "notes_on_the_results": {"notes": ["The highest energy at which Ba 5p holds most of the states is −12.25 eV, with no empty range between that and the next filled states."]}, "run_times": {"this_property": ["Our DFT code, r²SCAN+rVV10 single point with density of states, 2 runs (16 atoms, 147 k-points, 784-point k-mesh for the density of states): 61 to 82 s each on 16 vCPUs (AMD EPYC).", "Of these, the runs added for the analysis of the shells (methods run: r²SCAN+rVV10) used 16 vCPU-minutes.", "Of these, the runs added for the analysis of the band edges (methods run: r²SCAN+rVV10) used 22 vCPU-minutes.", "A calculation may also rest on runs that weren't added for it."]}}